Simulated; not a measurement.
{"material": "amorphous Hf₀.₆Al₀.₄O₁.₈ on Si", "family": "amorphous insulators on silicon, germanium and other cubic channels", "design": {"channel": "Si", "host": "Hf", "guest": "Al", "share": 0.4, "nitrogen": 0}, "what": "one cell of amorphous Hf₀.₆Al₀.₄O₁.₈", "formula": "Al16Hf24O72", "method": "Quenched from the melt with the learned potential PET-MAD, which also gave the vibrations, and relaxed with its cell in r²SCAN (our DFT code). The gap with vibrations is from one snapshot, so its difference from the gap at rest is noisy. A gap is at Γ. It passes over one filled level for every 20 anions, and up to as many empty ones that are spread over fewer than ten atoms. The optical permittivity is from r²SCAN in VASP.", "check_against_measurements": {"summary": "This method failed its check, against internal photoemission from one group on 12 channels and photoemission from seven groups on silicon. Between channels, a change in the insulator's conduction edge over the channel's valence edge was 0.68 eV off (root mean square), where 0.5 was allowed and predicting no change gives 0.70. A change of insulator was 0.69 eV off for electrons, against 0.64, and 0.87 for holes, against 0.92. Without silica, both were about twice as far off as predicting no change. Against internal photoemission, the conduction edges of insulators other than silica lay 0.5 eV too low on silicon, on average, and 0.5 eV too high on germanium. Barriers for holes were 0.7 eV too high on average, and Al₂O₃'s and HfO₂'s on silicon 0.9 to 2.3 eV too high. Nine of the alloy channels weren't compared, SiGe among them. The channel's gap, which the barrier for electrons subtracts, is unchecked, as are the density, the permittivity and the bonds.", "properties": {}}, "caveats": ["By our own rule, a cell is partly crystallised if its cations' strongest Bragg peak is over half a perfect crystal's. Glassy ones have 0.15 to 0.4 of it, and some lie between.", "The hybrid's gaps of these glasses can miss those of real films by about 2 eV either way. Silica's is 9.9 eV against a measured 8.9 (Afanas'ev and Stesmans, 2000)."], "quench_ps": 13.8, "partly_crystallised": false, "density_g_cm3": 6.801, "optical_permittivity_zz": 3.434, "gap_ev": {"r2scan": 4.481, "hse06": 5.601, "dielectric_dependent_pbe0": 6.763, "dielectric_dependent_pbe0_with_vibrations": 6.366}, "cations": {"Al": {"anions_around": 4.5, "median_bond_angstrom": 1.811}, "Hf": {"anions_around": 6.375, "median_bond_angstrom": 2.112}}, "largest_force_left_ev_angstrom": 0.029, "structure_from_learned_potential": {"lattice_angstrom": [[11.352, 0.0, 0.0], [0.0, 11.352, 0.0], [0.0, 0.0, 11.352]], "sites_fractional": [["O", 0.2183, 0.1777, 0.6095], ["O", 0.8894, 0.265, 0.6907], ["O", 0.4247, 0.6225, 0.8361], ["O", 0.7639, 0.8649, 0.9996], ["Hf", 0.9688, 0.4248, 0.6942], ["Hf", 0.7665, 0.3808, 0.2925], ["Al", 0.4238, 0.8182, 0.0874], ["Hf", 0.7494, 0.505, 0.9606], ["O", 0.6506, 0.2658, 0.2433], ["O", 0.3419, 0.4888, 0.5301], ["O", 0.7884, 0.8398, 0.2544], ["Hf", 0.5047, 0.7701, 0.8096], ["O", 0.4137, 0.4052, 0.1955], ["O", 0.5492, 0.1715, 0.7437], ["O", 0.3092, 0.9199, 0.0647], ["Hf", 0.2452, 0.3915, 0.1693], ["Al", 0.77, 0.785, 0.8572], ["O", 0.7863, 0.0749, 0.7101], ["O", 0.2101, 0.72, 0.9206], ["Al", 0.2157, 0.4185, 0.8376], ["O", 0.4318, 0.6204, 0.3066], ["Al", 0.9351, 0.8317, 0.2976], ["O", 0.536, 0.0708, 0.3506], ["Hf", 0.5759, 0.3009, 0.8786], ["O", 0.4899, 0.099, 0.09], ["O", 0.755, 0.3377, 0.8906], ["Hf", 0.2957, 0.6264, 0.4238], ["O", 0.8123, 0.5031, 0.7523], ["O", 0.5698, 0.434, 0.7521], ["O", 0.0707, 0.8049, 0.602], ["O", 0.24, 0.2325, 0.1065], ["O", 0.1526, 0.0509, 0.9783], ["O", 0.0187, 0.6029, 0.6766], ["Al", 0.0067, 0.0737, 0.0193], ["O", 0.6542, 0.9041, 0.8152], ["O", 0.5186, 0.8463, 0.2028], ["O", 0.6497, 0.5039, 0.2878], ["O", 0.4213, 0.2593, 0.5258], ["O", 0.0626, 0.4049, 0.1775], ["Hf", 0.5263, 0.5303, 0.1653], ["Hf", 0.0661, 0.5908, 0.2589], ["Hf", 0.3737, 0.1764, 0.7231], ["O", 0.9625, 0.0263, 0.1553], ["Hf", 0.8418, 0.1555, 0.5444], ["O", 0.9356, 0.755, 0.4324], ["O", 0.2332, 0.5466, 0.7519], ["O", 0.6754, 0.6226, 0.0894], ["O", 0.3235, 0.837, 0.7563], ["Hf", 0.4123, 0.5165, 0.6963], ["O", 0.4092, 0.2422, 0.91], ["Hf", 0.9115, 0.7182, 0.6008], ["Al", 0.948, 0.3221, 0.1117], ["Hf", 0.3277, 0.1202, 0.0158], ["O", 0.1515, 0.7218, 0.366], ["O", 0.0755, 0.3792, 0.5482], ["O", 0.8383, 0.3126, 0.4511], ["O", 0.9896, 0.0404, 0.6274], ["Hf", 0.6836, 0.9454, 0.3514], ["Al", 0.579, 0.1369, 0.2136], ["O", 0.9522, 0.2224, 0.9953], ["Hf", 0.2587, 0.3306, 0.511], ["Hf", 0.2284, 0.9041, 0.9035], ["O", 0.2018, 0.2841, 0.3526], ["Al", 0.098, 0.8438, 0.4534], ["O", 0.3783, 0.8081, 0.4217], ["O", 0.9234, 0.2443, 0.2474], ["O", 0.3197, 0.3503, 0.7332], ["Hf", 0.0251, 0.3408, 0.3759], ["O", 0.6612, 0.671, 0.8232], ["O", 0.6605, 0.1443, 0.5367], ["O", 0.2635, 0.4544, 0.9806], ["Hf", 0.3501, 0.8818, 0.577], ["Al", 0.6262, 0.7531, 0.5514], ["O", 0.868, 0.8253, 0.7406], ["O", 0.0292, 0.9408, 0.3501], ["Al", 0.954, 0.0831, 0.299], ["O", 0.9672, 0.7237, 0.1868], ["O", 0.541, 0.6188, 0.62], ["O", 0.8509, 0.6637, 0.9484], ["Hf", 0.804, 0.734, 0.1068], ["Al", 0.5142, 0.1466, 0.4851], ["Hf", 0.6281, 0.009, 0.6699], ["Al", 0.6741, 0.5607, 0.701], ["Al", 0.113, 0.0843, 0.5443], ["Al", 0.9644, 0.9515, 0.7542], ["O", 0.9319, 0.491, 0.3349], ["O", 0.0679, 0.3827, 0.8242], ["O", 0.7454, 0.6598, 0.5911], ["O", 0.7017, 0.909, 0.5386], ["Al", 0.276, 0.6106, 0.0098], ["O", 0.2788, 0.7061, 0.5876], ["O", 0.6799, 0.1363, 0.9301], ["Hf", 0.8385, 0.1854, 0.847], ["O", 0.5831, 0.4376, 0.0035], ["O", 0.186, 0.4973, 0.3575], ["O", 0.4109, 0.663, 0.074], ["O", 0.018, 0.158, 0.4374], ["Al", 0.4868, 0.7626, 0.3238], ["O", 0.4456, 0.041, 0.5897], ["O", 0.3237, 0.0497, 0.8369], ["O", 0.2021, 0.959, 0.5073], ["O", 0.6824, 0.0254, 0.1759], ["Hf", 0.1662, 0.7086, 0.7302], ["O", 0.822, 0.0519, 0.3848], ["O", 0.1967, 0.5864, 0.1434], ["Hf", 0.632, 0.9887, 0.009], ["O", 0.9306, 0.0322, 0.8853], ["O", 0.6155, 0.7742, 0.4], ["O", 0.5021, 0.8641, 0.9612], ["O", 0.5224, 0.8383, 0.6417], ["O", 0.0871, 0.8712, 0.8082], ["O", 0.8301, 0.4262, 0.1052]]}, "structure_after_r2scan": {"lattice_angstrom": [[11.908, 0.072, 0.12], [0.072, 11.092, 0.052], [0.12, 0.052, 10.848]], "sites_fractional": [["O", 0.2221, 0.1993, 0.6119], ["O", 0.8982, 0.2655, 0.7165], ["O", 0.4216, 0.593, 0.8037], ["O", 0.7368, 0.8476, 0.0071], ["Hf", 0.9675, 0.4323, 0.7197], ["Hf", 0.7729, 0.3814, 0.2927], ["Al", 0.4101, 0.7983, 0.0582], ["Hf", 0.7401, 0.4889, 0.9614], ["O", 0.6764, 0.2565, 0.23], ["O", 0.3393, 0.5168, 0.5191], ["O", 0.8098, 0.8516, 0.254], ["Hf", 0.5057, 0.7443, 0.7793], ["O", 0.4104, 0.392, 0.2004], ["O", 0.5427, 0.1467, 0.7577], ["O", 0.3496, 0.9531, 0.0467], ["Hf", 0.2474, 0.3754, 0.1865], ["Al", 0.7622, 0.7691, 0.8532], ["O", 0.7745, 0.0838, 0.6889], ["O", 0.2697, 0.7512, 0.004], ["Al", 0.2083, 0.447, 0.8512], ["O", 0.4473, 0.6244, 0.3076], ["Al", 0.9604, 0.8587, 0.2553], ["O", 0.4572, 0.1588, 0.3261], ["Hf", 0.5766, 0.2508, 0.9202], ["O", 0.5051, 0.1411, 0.0652], ["O", 0.7412, 0.3075, 0.9056], ["Hf", 0.2886, 0.6416, 0.3865], ["O", 0.812, 0.4885, 0.7763], ["O", 0.5941, 0.4163, 0.7246], ["O", 0.0263, 0.8397, 0.5895], ["O", 0.2254, 0.222, 0.1085], ["O", 0.1489, 0.0277, 0.9868], ["O", 0.9908, 0.6071, 0.6462], ["Al", 0.0084, 0.0576, 0.0161], ["O", 0.6582, 0.8705, 0.7827], ["O", 0.5077, 0.843, 0.1684], ["O", 0.6451, 0.4834, 0.3164], ["O", 0.4305, 0.2918, 0.5621], ["O", 0.0704, 0.4229, 0.1782], ["Hf", 0.5315, 0.5107, 0.1783], ["Hf", 0.0543, 0.611, 0.274], ["Hf", 0.3687, 0.1958, 0.7215], ["O", 0.9629, 0.0061, 0.1619], ["Hf", 0.8791, 0.1639, 0.5602], ["O", 0.9565, 0.732, 0.391], ["O", 0.1919, 0.5922, 0.7962], ["O", 0.6814, 0.6031, 0.1107], ["O", 0.3383, 0.8303, 0.7471], ["Hf", 0.4484, 0.4837, 0.6668], ["O", 0.4022, 0.2594, 0.8971], ["Hf", 0.8855, 0.7381, 0.5616], ["Al", 0.9656, 0.3282, 0.1057], ["Hf", 0.328, 0.1267, 0.0094], ["O", 0.1607, 0.7551, 0.3268], ["O", 0.066, 0.3755, 0.5714], ["O", 0.8502, 0.3163, 0.4588], ["O", 0.006, 0.0587, 0.6508], ["Hf", 0.7125, 0.9547, 0.3686], ["Al", 0.5634, 0.1615, 0.2188], ["O", 0.9531, 0.2093, 0.9971], ["Hf", 0.2363, 0.3708, 0.5317], ["Hf", 0.2393, 0.901, 0.8987], ["O", 0.2019, 0.3121, 0.3626], ["Al", 0.1162, 0.8527, 0.4512], ["O", 0.3792, 0.8149, 0.4054], ["O", 0.9519, 0.2443, 0.2475], ["O", 0.2968, 0.3826, 0.7288], ["Hf", 0.0224, 0.3597, 0.3838], ["O", 0.6585, 0.6444, 0.8283], ["O", 0.6168, 0.0749, 0.4891], ["O", 0.2564, 0.46, 0.0013], ["Hf", 0.3515, 0.8904, 0.5694], ["Al", 0.6362, 0.7418, 0.5363], ["O", 0.873, 0.8103, 0.7466], ["O", 0.0351, 0.9506, 0.358], ["Al", 0.9695, 0.0907, 0.3079], ["O", 0.9766, 0.7298, 0.1529], ["O", 0.5496, 0.6263, 0.6125], ["O", 0.8411, 0.6541, 0.9506], ["Hf", 0.8038, 0.7197, 0.1154], ["Al", 0.4825, 0.1596, 0.4785], ["Hf", 0.6227, 0.0075, 0.6697], ["Al", 0.687, 0.5411, 0.6989], ["Al", 0.1246, 0.0986, 0.5573], ["Al", 0.9774, 0.9265, 0.7474], ["O", 0.9208, 0.4982, 0.3289], ["O", 0.0678, 0.3986, 0.8519], ["O", 0.7493, 0.6297, 0.5759], ["O", 0.749, 0.8618, 0.536], ["Al", 0.2944, 0.6017, 0.0521], ["O", 0.2253, 0.7407, 0.5476], ["O", 0.6837, 0.0911, 0.9376], ["Hf", 0.8325, 0.1623, 0.8588], ["O", 0.5842, 0.4165, 0.0136], ["O", 0.1401, 0.5244, 0.4134], ["O", 0.4367, 0.6343, 0.0718], ["O", 0.0328, 0.1691, 0.4467], ["Al", 0.4929, 0.7738, 0.31], ["O", 0.4146, 0.0577, 0.5871], ["O", 0.3047, 0.0634, 0.8294], ["O", 0.2038, 0.9712, 0.5144], ["O", 0.6393, 0.0188, 0.2116], ["Hf", 0.1248, 0.7072, 0.6929], ["O", 0.8412, 0.0664, 0.4003], ["O", 0.2353, 0.5783, 0.2056], ["Hf", 0.6047, 0.9566, 0.0381], ["O", 0.9319, 0.0083, 0.8854], ["O", 0.6168, 0.7909, 0.3832], ["O", 0.5032, 0.8403, 0.9357], ["O", 0.5263, 0.849, 0.61], ["O", 0.101, 0.8503, 0.8082], ["O", 0.8402, 0.4191, 0.1033]]}, "run_times": ["r²SCAN and HSE06 on the channel's crystal in our DFT code (8 atoms): 26 s on 16 vCPUs (Intel Xeon).", "melt, quench and vibrations of the glass with PET-MAD, 6 runs (112 atoms): 1,629 to 2,533 s each on 4 vCPUs (AMD EPYC).", "r²SCAN relaxation of the glass in our DFT code, 6 runs (112 atoms): 223 to 724 s each on 16 vCPUs (AMD EPYC, Intel Xeon).", "levels of the glass in our DFT code, once with HSE06 and twice with dielectric-dependent PBE0, 6 runs (112 atoms): 414 to 774 s each on 16 vCPUs (AMD EPYC, Intel Xeon).", "melt and quench of the insulator on the channel with PET-MAD, 10 runs (216 atoms): 553 to 1,271 s each on 16 vCPUs (AMD EPYC, Intel Xeon).", "r²SCAN relaxation of the stack in our DFT code, 10 runs (216 atoms): 105 to 468 s each on 16 vCPUs (AMD EPYC, Intel Xeon)."]}